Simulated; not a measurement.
{"formula": "Tl2Al2O(PO4)2", "space_group": "P-1", "property": "spin–orbit splittings at the band edges", "method": {"name": "r²SCAN with spin–orbit coupling", "program": "dft", "known_error": "In our tests on 11 semiconductors with no atom heavier than tellurium, r²SCAN's split-off energies were typically 5% under the measured ones (in Carrier and Wei, arXiv:cond-mat/0403409), while its gaps are usually too narrow, and its spin splittings have had only one test against measurement (Sakano et al., arXiv:1205.3005)."}, "notes": ["The bands, and so the gap, were made self-consistent with spin–orbit coupling, with no atom moved.", "The crystal has an inversion, which with time reversal keeps every level twofold, so no band's spins are split.", "Coordinates of k are in the reciprocal axes of the conventional cell.", "The remaining notes are on the crystal's structure and ground state.", "The gap in r²SCAN is typically 20 to 30% too narrow, by our tests.", "With spin–orbit coupling a gap in r²SCAN is usually too narrow, so it needn't be nearer the real one than the gap without."], "values": {"r²SCAN_gap_without_the_coupling_eV": 4.33, "r²SCAN_gap_with_the_coupling_eV": 4.11, "valence_top_at": "near k = (0.48, 0, −0.29)", "conduction_bottom_at": "near k = (0, 0.42, −0.58)", "valence_spin_splitting_meV": 0, "valence_spin_splitting_coefficient_α_eV_Å": 0, "conduction_spin_splitting_meV": 0, "conduction_spin_splitting_coefficient_α_eV_Å": 0}, "structure": {"cell": {"a": 4.882, "b": 7.2, "c": 7.744, "alpha": 100.87, "beta": 108.07, "gamma": 109.55}, "sites": [["Tl", "2i", 0.1722, 0.8013, 0.6166], ["Al", "2i", 0.1675, 0.2382, 0.9828], ["P", "2i", 0.3935, 0.6769, 0.233], ["O", "1a", 0, 0, 0], ["O", "2i", 0.0825, 0.7055, 0.2], ["O", "2i", 0.3136, 0.4429, 0.201], ["O", "2i", 0.3631, 0.1876, 0.5668], ["O", "2i", 0.5057, 0.7399, 0.0779]], "relaxed_in": "r²SCAN", "starting_structure": "a calculated one from the Open Quantum Materials Database"}, "ground_state": {"method": "r²SCAN", "program": "dft", "energy_above_hull_meV_per_atom": 18, "magnetic_order": "none"}, "notes_on_the_results": {"notes": ["Without the coupling, neither edge is a threefold level that lies clear of the other bands, so no split-off energy is given."]}, "run_times": {"this_property": ["r²SCAN+SOC single point with band energies (15 atoms, 60 k-points, with a search for the band edges over many further k-points): 9 s on 16 vCPUs (AMD EPYC)."]}}